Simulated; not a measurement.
{"formula": "Hf", "space_group": "P6_3/mmc", "property": "the elastic constants, and the bulk, shear and Young's moduli, in a hybrid", "method": {"name": "small strains in a hybrid, starting from the crystal as relaxed in B3LYP", "program": "dft", "run_in": "B3LYP", "as_run": ["The DFT code strained the relaxed crystal in B3LYP. Its stresses are corrected for a coarse k-mesh by runs of r²SCAN. r²SCAN has next to no gap there, so that correction is rough. With unscreened exchange a metal's shear constants may be further off."], "in_general": "The crystal is strained slightly along each independent direction, in the hybrid that relaxed it and its own magnetic order. Each cell's atoms are relaxed on a coarse k-mesh, and r²SCAN's change of stress on a fine one corrects for that, except in a magnetic or correlated insulator, or where a strain nearly closes r²SCAN's gap. The moduli are Hill's means at 0 K. The DFT code relaxes the crystal and each strained cell's atoms, and gives the stresses. Our own scripts combine them and fit the constants."}, "caution": "Some of these results are doubtful; see the notes after them.", "structure": {"cell": {"a": 3.232, "c": 5.111}, "sites": [["Hf", "2c", "1/3", "2/3", 0.25]], "relaxed_in": "B3LYP", "starting_structure": "a measured one from the Crystallography Open Database"}, "values": {"bulk_modulus_in_GPa": 109, "shear_modulus_in_GPa": 67, "Young's_modulus_in_GPa": 167}, "notes_on_the_results": {"notes": ["The DFT code strained the relaxed crystal in B3LYP. Its stresses are corrected for a coarse k-mesh by runs of r²SCAN. r²SCAN has next to no gap there, so that correction is rough. With unscreened exchange a metal's shear constants may be further off.", "Elastic constants in GPa (atoms relaxed under strains of about 2%, x along a and y in the plane of a and b): C₁₁ = 197, C₁₂ = 64.3, C₁₃ = 64.6, C₃₃ = 197, C₄₄ = 68.0.", "A polycrystal, by Hill's mean: bulk modulus 109 GPa, shear modulus 66.9 GPa, Young's modulus 167 GPa, Poisson's ratio 0.24.", "With 1,764 k-points on the coarse mesh in place of 1,152, the bulk and shear moduli are 108 and 67.4 GPa, and single strains' stiffnesses move by up to 4%.", "Held at the hybrid's lattice and not its own, and with its atoms relaxed, r²SCAN gives a bulk modulus of 99.0 GPa and a shear modulus of 59.4 GPa."], "on_the_method": {"caveats": ["With 1,764 k-points on the coarse mesh in place of 1,152, the bulk and shear moduli are 108 and 67.4 GPa, and single strains' stiffnesses move by up to 4%."]}}, "run_times": {"this_calculation": ["r²SCAN relaxation in a fixed cell for the elastic constants, 5 runs (2 atoms, 10,000 k-points): from 9 s (1 step) to 3.6 min (6 steps) on 16 vCPUs (Intel Xeon), summing to 5.5 min.", "B3LYP relaxation in a fixed cell for the elastic constants, 4 runs (2 atoms, 1,152 k-points): from 63 s (1 step) to 19 min (7 steps) on 16 vCPUs, summing to 39 min.", "r²SCAN single point for the elastic constants, 10 runs (2 atoms): from 3 s (1,152 k-points) to 13 s (10,000 k-points) on 4 vCPUs (AMD EPYC), summing to 76 s.", "r²SCAN single point for the elastic constants, 2 runs (2 atoms, 10,000 k-points): 15 to 18 s each on 16 vCPUs (AMD EPYC).", "B3LYP single point for the elastic constants, 4 runs (2 atoms, 1,764 k-points): 92 s to 6.7 min each on 16 vCPUs, summing to 16 min.", "Together these used 16 vCPU-hours."]}}